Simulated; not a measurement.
{"formula": "NbCoSb", "space_group": "F-43m", "property": "pair of antisites", "of": {"defect": "Nb and Sb on each other's sites", "charge": 0}, "method": {"name": "r²SCAN supercell, relaxed in a fixed cell", "program": "dft", "known_error": "It wasn't checked against measurement; in our tests larger cells changed it by up to 0.52 eV, and may change it by more where the two atoms aren't neighbours or leave their sites."}, "notes": ["Two nearby atoms of unlike elements, from among Co, Nb and Sb, were exchanged in a ferromagnetic supercell of 48 atoms that repeats every 10.3 Å, and all atoms were relaxed in the fixed cell.", "The values leave out spin–orbit coupling.", "The remaining notes are on the crystal's structure and ground state.", "r²SCAN puts the magnetic metals Cr, Fe and Co too low in energy beside many of their compounds, so one that has been made can seem unstable, most of all where that element is among its competing phases.", "r²SCAN can give a metal moments that are too large, or that the real one lacks, and can choose the wrong order."], "caution": "Some of these results are doubtful; see the notes after them.", "values": {"energy_to_exchange_two_nearby_atoms_eV": 0.21}, "structure": {"cell": {"a": 5.947}, "sites": [["Nb", "4a", 0, 0, 0], ["Co", "4c", 0.25, 0.25, 0.25], ["Sb", "4b", 0.5, 0.5, 0.5]], "relaxed_in": "r²SCAN", "starting_structure": "a calculated one from the Materials Project"}, "ground_state": {"method": "r²SCAN", "program": "dft", "energy_above_hull_meV_per_atom": 159, "magnetic_order": "ferromagnetic"}, "notes_on_the_results": {"notes": ["The cheapest pair that stays exchanged is Nb–Sb (2.97 Å), whose exchange takes 0.21 eV.", "The mean distance to the atoms that were nearest to each site goes from 2.58 to 2.74 Å with Sb on Nb's site (4 Co, which end at 2.57 to 2.91 Å) and from 2.58 to 2.86 Å with Nb on Sb's site (4 Co).", "It changes the crystal's net moment by −15.39 μB. The supercell loses most of its net moment, so a lone defect's effect on the moment may be very different.", "A learned potential (PET-OMat) gave DFT its first guesses, and found no other low minimum by pushing the atoms around this pair, leaving aside any in which it goes back. Also relaxed: Co–Sb (4.93 Å), 1.44 eV higher. Co–Sb (2.58 Å) doesn't count, since on relaxing one of the two atoms goes back to its own site. A further pair was relaxed only with that potential, which puts Co–Nb (2.58 Å) higher, though it can misrank them."]}, "run_times": {"this_property": ["The learned potential PET-OMat, relaxations of a supercell with an antisite pair, 2 runs (48 atoms): 23 s (3 defect positions) and 45 s (1 defect position) on 16 vCPUs (Intel Xeon).", "r²SCAN relaxation in a fixed cell, 4 runs (48 atoms, 3×3×3 k-mesh, spin-polarised): from 3.0 min (7 steps) to 8.0 min (4 steps) on 16 vCPUs, summing to 19 min.", "r²SCAN relaxation in a fixed cell (48 atoms, 3×3×3 k-mesh, spin-polarised, 34 steps): 28 min on 4 vCPUs (Intel Xeon 6975P-C).", "r²SCAN relaxation in a fixed cell (48 atoms, 3×3×3 k-mesh, spin-polarised, 6 steps): 9 s on one H100 GPU.", "r²SCAN single point, 7 runs (spin-polarised): from 4 s (3 atoms, 432 k-points) to 5.0 min (48 atoms, 3×3×3 k-mesh) on 4 vCPUs (AMD EPYC), summing to 19 min.", "r²SCAN single point, 3 runs (48 atoms, spin-polarised): from 81 s (3×3×3 k-mesh) to 6.5 min (6×6×6 k-mesh) on 16 vCPUs (AMD EPYC), summing to 9.6 min.", "r²SCAN single point, 2 runs (48 atoms, 6×6×6 k-mesh): 7 s and 15 s (spin-polarised) on one H100 GPU.", "Together these used 11 vCPU-hours and 30 s of an H100.", "Its runs, timed or not, include those on the perfect crystal."]}}